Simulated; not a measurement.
{"formula": "LiBiPd2O4", "space_group": "P4/nmm", "property": "spin–orbit splittings at the band edges", "method": {"name": "r²SCAN with spin–orbit coupling", "program": "dft", "known_error": "In our tests on 11 semiconductors with no atom heavier than tellurium, r²SCAN's split-off energies were typically 5% under the measured ones (in Carrier and Wei, arXiv:cond-mat/0403409), while its gaps are usually too narrow, and its spin splittings have had only one test against measurement (Sakano et al., arXiv:1205.3005)."}, "notes": ["The bands, and so the gap, were made self-consistent with spin–orbit coupling, with no atom moved.", "The crystal has an inversion, which with time reversal keeps every level twofold, so no band's spins are split."], "caution": "The crystal's structure or ground state is in some doubt; see the notes after the results.", "values": {"r²SCAN_gap_without_the_coupling_eV": 0.6, "r²SCAN_gap_with_the_coupling_eV": 0.6, "valence_top_at": "Z", "conduction_bottom_at": "A", "valence_spin_splitting_meV": 0, "valence_spin_splitting_coefficient_α_eV_Å": 0, "conduction_spin_splitting_meV": 0, "conduction_spin_splitting_coefficient_α_eV_Å": 0}, "structure": {"origin_choice": 2, "cell": {"a": 6.906, "c": 4.364}, "sites": [["Li", "2a", 0.75, 0.25, 0], ["Bi", "2c", 0.25, 0.25, -0.0103], ["Pd", "4e", 0, 0, 0.5], ["O", "8i", 0.25, 0.5239, 0.2622]], "relaxed_in": "r²SCAN", "starting_structure": "a measured one from the Crystallography Open Database"}, "ground_state": {"method": "r²SCAN", "program": "dft", "energy_above_hull_meV_per_atom": 0, "magnetic_order": "none"}, "notes_on_the_results": {"notes": ["Without the coupling, neither edge is a threefold level that lies clear of the other bands, so no split-off energy is given.", "The remaining notes are on the crystal's structure and ground state.", "In our tests on compounds of Rh, Ir, Pd, Pt or Au with oxygen or a halogen, so narrow a gap in r²SCAN was typically 45 to 65% narrower than HSE06's, which may itself be too wide."]}, "run_times": {"this_property": ["r²SCAN+SOC single point with band energies (16 atoms, 72 k-points, with a search for the band edges over many further k-points): 13 s on 16 vCPUs (AMD EPYC)."]}}